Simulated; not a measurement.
{"formula": "CaSn(BO3)2", "space_group": "R-3", "property": "spin–orbit splittings at the band edges", "method": {"name": "r²SCAN with spin–orbit coupling", "program": "dft", "known_error": "In our tests on 11 semiconductors with no atom heavier than tellurium, r²SCAN's split-off energies were typically 5% under the measured ones (in Carrier and Wei, arXiv:cond-mat/0403409), while its gaps are usually too narrow, and its spin splittings have had only one test against measurement (Sakano et al., arXiv:1205.3005)."}, "notes": ["The bands, and so the gap, were made self-consistent with spin–orbit coupling, with no atom moved.", "The crystal has an inversion, which with time reversal keeps every level twofold, so no band's spins are split.", "Coordinates of k are in the reciprocal axes of the conventional cell.", "The remaining notes are on the crystal's structure and ground state.", "The gap in r²SCAN is typically 20 to 30% too narrow, by our tests."], "values": {"r²SCAN_gap_without_the_coupling_eV": 4.73, "r²SCAN_gap_with_the_coupling_eV": 4.73, "valence_top_at": "zone-boundary point k = (0.5, 0, 0.5)", "conduction_bottom_at": "Γ", "valence_spin_splitting_meV": 0, "valence_spin_splitting_coefficient_α_eV_Å": 0, "conduction_spin_splitting_meV": 0, "conduction_spin_splitting_coefficient_α_eV_Å": 0}, "structure": {"cell": {"a": 4.867, "c": 16.107}, "sites": [["Ca", "3a", 0, 0, 0], ["Sn", "3b", 0, 0, 0.5], ["B", "6c", 0, 0, 0.2395], ["O", "18f", 0.0291, 0.733, 0.2419]], "relaxed_in": "r²SCAN", "starting_structure": "a measured one from the Crystallography Open Database"}, "ground_state": {"method": "r²SCAN", "program": "dft", "energy_above_hull_meV_per_atom": 0, "magnetic_order": "none"}, "notes_on_the_results": {"notes": ["Without the coupling, neither edge is a threefold level that lies clear of the other bands, so no split-off energy is given."]}, "run_times": {"this_property": ["r²SCAN+SOC single point with band energies (10 atoms, 98 k-points, with a search for the band edges): 31 s on 16 vCPUs (AMD EPYC)."]}}